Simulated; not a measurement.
{"formula": "Li2CuAsO4", "space_group": "Pmn2_1", "property": "relaxed structure and formation energy", "method": {"name": "r²SCAN", "program": "dft", "known_error": "On oxides and halides in our tests, it missed measured formation enthalpies by 0.07 eV per atom and volumes by 1% on average. Its competing phases and elements may have used any of our builds. Put on one zero, their energies agreed within 0.13 meV per atom in nine of ten, but about one magnetic run in fifty ended in another state."}, "notes": ["A learned potential took the relaxation's first steps, and DFT finished it. No distortion of lower symmetry was looked for, except any that an order of spins or orbitals brings, so the crystal may be unstable against one.", "The hull is built from a list of measured and predicted phases of these elements, in the same method. Most of those were relaxed by a learned potential and then loosely by DFT, which in a few left the potential's cell as it was.", "In our tests the cohesive energies of 22 transition metals missed by 0.4 eV per atom on average, and a compound carries its elements' errors in proportion.", "A label such as O1 counts that element's sites, in the structure's order.", "The formation energy is relative to bcc Li, fcc Cu, black As (not its usual form) and O₂ molecules.", "r²SCAN binds monovalent Cu in oxides too weakly against divalent Cu and the metal, by about 0.1 eV for each Cu atom in our test against measurement. So it makes Cu₂O unstable against CuO and Cu, though the real one is stable.", "r²SCAN puts Cu's and Ag's filled d levels too high, so such a compound's gap is typically 0.8 to 1.5 eV too narrow, and can close."], "structure": {"cell": {"a": 6.363, "b": 5.374, "c": 5.088}, "sites": [["Li", "4b", 0.2498, 0.172, 0], ["Cu", "2a", 0, 0.2925, 0.4942], ["As", "2a", 0, 0.6728, 0.0066], ["O", "2a", 0, 0.3715, 0.9073], ["O", "2a", 0, 0.6904, 0.3383], ["O", "4b", 0.2149, 0.8241, 0.8855]], "relaxed_in": "r²SCAN", "before_relaxation": {"source": "a calculated one from the Alexandria database", "space_group": "Pmn2_1", "cell": {"a": 6.442, "b": 5.488, "c": 5.181}, "sites": [["Li", "4b", 0.2493, 0.1726, 0], ["Cu", "2a", 0, 0.2902, 0.488], ["As", "2a", 0, 0.6712, 0.0069], ["O", "2a", 0, 0.3715, 0.9033], ["O", "2a", 0, 0.6881, 0.3391], ["O", "4b", 0.2168, 0.8243, 0.8866]]}}, "values": {"formation_energy_eV_per_atom": -1.632, "energy_above_hull_meV_per_atom": 52, "cohesive_energy_eV_per_atom": 4.29, "band_gap_eV": 0.98, "gap_is_direct": false, "least_direct_gap_eV": 1.28, "density_g_per_cm3": 4.13, "volume_Å3_per_atom": 10.87, "magnetic_order": "none", "dimensions_of_bonding": 3, "is_polar": true, "nearest_neighbours_Å": {"As–O": 1.69, "Li–O": 1.94, "Cu–O": 2.0}, "neighbours": {"Li": "4 O (1 at 1.94 and 3 at 1.97 Å) [LiO₄ tetrahedron]", "Cu": "4 O (2 at 2.00, 1 at 2.14 and 1 at 2.28 Å) [CuO₄ tetrahedron, uneven bonds, angles 99 to 131°]", "As": "4 O (1 at 1.69, 1 at 1.70 and 2 at 1.71 Å) [AsO₄ tetrahedron]", "O1": "1 As at 1.70 Å, 2 Li at 1.97 Å and 1 Cu at 2.14 Å", "O2": "1 As at 1.69 Å, 2 Li at 1.94 Å and 1 Cu at 2.28 Å", "O3": "1 As at 1.71 Å, 2 Li at 1.97 Å and 1 Cu at 2.00 Å"}, "shortest_distances_of_other_pairs_Å": {"Li–Cu": 2.96, "Li–Li": 3.14}, "lowest_mixture_of_other_formulas": [{"formula": "Li3AsO4", "space_group": "Pmn2_1", "share_of_atoms": 0.667, "formation_energy_eV_per_atom": -2.087, "structure_is_from": "the Materials Project"}, {"formula": "CuO", "space_group": "C2/c", "share_of_atoms": 0.167, "formation_energy_eV_per_atom": -0.771, "structure_is_from": "the Materials Project"}, {"formula": "CuAs2O4", "space_group": "P4_2/mbc", "share_of_atoms": 0.146, "formation_energy_eV_per_atom": -1.13, "structure_is_from": "the Materials Project"}, {"formula": "Cu", "share_of_atoms": 0.021}], "energy_above_that_mixture_meV_per_atom": 52}, "notes_on_the_results": {"notes": ["Through its 4 O, Li shares corners with 4 Li (Li–O–Li 106 to 110°), 4 Cu and 4 As. Through its 4 O, Cu shares corners with 8 Li and 4 As. Through its 4 O, As shares corners with 8 Li and 4 Cu.", "Another structure of this formula, one from the Materials Project in space group P2_1/c, lies 2 meV per atom above the crystal, which counts as a tie, and its volume is about 2% larger.", "No lower state came from starting with parallel or opposed spins.", "The band gap is indirect, from the zone-boundary point k = (0.5, 0.5, 0.5) to Γ. The least direct gap lies at Γ. Here k is in the reciprocal axes of the conventional cell."]}, "run_times": {"relaxation_and_ground_state": ["The learned potential PET-MAD, first guess at the structure, which DFT may not use (16 atoms): 10 s on 4 vCPUs (AMD EPYC).", "r²SCAN single point, 5 runs (16 atoms): from 15 s (72 k-points, light settings) to 38 s (256 k-points) on 4 vCPUs (Intel Xeon), summing to 2.4 min.", "r²SCAN relaxation (16 atoms, 120 k-points, 7 steps): 15 s on 16 vCPUs (Intel Xeon).", "r²SCAN single point with band energies (16 atoms, 120 k-points, bands at 151 k-points): 21 s on 16 vCPUs (Intel Xeon).", "r²SCAN single point with band energies (16 atoms, 120 k-points, bands at 20 k-points): 18 s on 4 vCPUs (Intel Xeon).", "Together these used 21 vCPU-minutes."]}}